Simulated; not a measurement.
{"formula": "V6Mn5Ga", "space_group": "Immm", "property": "Bader charges", "method": {"name": "r²SCAN, with Bader's analysis of the density", "program": "our DFT code", "known_error": "In our tests on over 100 crystals, our DFT code's and VASP's mean charges of an element differed by 0.01 e in the median, and by about 0.3 e at most, in perchlorates, where our DFT code's match a calculation with all the electrons."}, "notes": ["Sites are numbered by element in the order of the structure's list, and are given only where an element's atoms differ by 0.05 e or more.", "A Bader charge is not an oxidation state: in a salt it's usually smaller, and in an alloy it also counts how the atoms share the space.", "Our own script averages the atoms' charges, and gives any maximum of the density on a bond between two like atoms of a non-metal or metalloid to those atoms.", "Electrons between the atoms, as in an electride, count as an atom's unless the density has a maximum there.", "The remaining notes are on the crystal's structure and ground state.", "r²SCAN can give a metal moments that are too large, or that the real one lacks, and can choose the wrong order.", "r²SCAN's large moments on V made several metals' volumes over 5% too large in our tests."], "values": {"mean_charges_e": {"V": 0.62, "Mn": -0.56, "Ga": -0.88}, "charges_of_unlike_sites_e": {"Mn1": -0.61, "Mn2": -0.56, "Mn3": -0.54}, "mean_basin_volumes_Å3": {"V": 11.8, "Mn": 15.1, "Ga": 17.0}}, "structure": {"cell": {"a": 4.239, "b": 6.026, "c": 12.755}, "sites": [["V", "4g", 0, 0.2403, 0], ["V", "8l", 0, 0.2536, 0.3315], ["Mn", "2b", 0, 0.5, 0.5], ["Mn", "4i", 0, 0, 0.1678], ["Mn", "4j", 0.5, 0, 0.3358], ["Ga", "2c", 0.5, 0.5, 0]], "relaxed_in": "r²SCAN", "starting_structure": "a calculated one from the Alexandria database"}, "ground_state": {"method": "r²SCAN", "program": "our DFT code", "energy_above_hull_meV_per_atom": 47, "magnetic_order": "ferrimagnetic"}, "run_times": {"this_property": ["Our DFT code, r²SCAN single point with Bader charges (12 atoms, 540 k-points, spin-polarised): 46 s on 16 vCPUs (AMD EPYC)."]}}